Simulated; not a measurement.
{"material": "amorphous ZrO₂ on monolayer WSe₂", "family": "amorphous insulators on monolayer channels", "design": {"channel": "WSe2", "host": "Zr", "guest": null, "share": 0.2, "nitrogen": 0}, "what": "one periodic stack of amorphous ZrO₂ and monolayer WSe₂, with two interfaces", "formula": "W12Zr39H8O82Se24", "method": "A stack is periodic, with one perfect trigonal prismatic sheet of 12 formula units between the two faces of a film of the insulator. The film was melted and quenched alone by the learned potential PET-MAD, with every mass set to 25 u, and four hydrogens on each face, which extra anions balance (two H₂O in an oxide). Restraints kept it within 21 Å, the anions apart, and each hydrogen on an anion near its face. That potential, with D3's dispersion, laid the sheet on the film and set the stack's height. Then r²SCAN+rVV10 relaxed its atoms for up to about eight steps at Γ, and r²SCAN at one other k-point lined up the sheet and the film's middle by the potentials at their atoms. The insulator's edges are medians over 6 cells of the glass alone, which PET-MAD quenched and r²SCAN relaxed. They are from PBE0 with 1/ε∞ of exact exchange, in one snapshot of PET-MAD's zero-point and 300 K vibrations. The sheet is cut from the 2H crystal, as r²SCAN+rVV10 relaxes that. Its edges are the free sheet's in HSE06, each moved as spin–orbit coupling moves r²SCAN's. The code is our DFT code, but for the crystal, the spin–orbit shifts and the glass's ε∞, which are VASP's.", "check_against_measurements": {"summary": "This method failed its check, against 20 barriers for holes by photoemission on MoS₂ and WS₂ of one or more layers. A change of insulator was 1.31 eV off (root mean square), where 0.5 was allowed and predicting no change gives 1.28. The values were 1.0 eV off, and the worst, one each of TiO₂ and ZnO, 2.5 eV. Three changes of channel on silica were 0.95 eV off, against 0.57. Six conduction edges by internal photoemission were from 0.4 eV too low to 1.4 eV too high. These figures are from before hydrogen was tethered to the anions in the melt. The channel's gap, which the barrier for electrons subtracts, is unchecked, as are the density, the permittivity and the bonds.", "properties": {}}, "caveats": ["The barriers rest on the dipoles of the film's faces, which the potential and the assumed amount of hydrogen set, and the standard errors leave that out. The potential feels no long-range field, and nothing keeps a film unpolarised. So a stack's barriers are for the film's middle, between faces whose own can differ by 2 eV. An insulator that is grown on a sheet may meet it quite differently, and its screening of the sheet's gap isn't included.", "A stack has a gap if r²SCAN gives it over 0.3 eV at its one k-point. The others are averaged in, and the mean is unsound if they are the majority.", "By our own rule, a cell is partly crystallised if its cations' strongest Bragg peak is over half a perfect crystal's. Glassy ones have 0.15 to 0.4 of it, and some lie between.", "The hybrid's gaps of these glasses can miss those of real films by about 2 eV either way. Silica's is 9.9 eV against a measured 8.9 (Afanas'ev and Stesmans, 2000).", "The quick quench leaves defects in some films, such as molecules of water, or silicon with under four anions."], "this_stack": {"electron_barrier_ev": 0.989, "hole_barrier_ev": 2.696, "r2scan_gap_at_one_k_point_ev": 2.253}, "mean_of_all_stacks": {"electron_barrier_ev": 1.111, "hole_barrier_ev": 2.574, "percent_with_a_gap": 100.0}, "partly_crystallised": false, "strongest_bragg_peak_of_the_cations": 0.395, "closest_pair_across_without_hydrogen": {"atoms": "Se–O", "angstrom": 2.92}, "hydrogens_on_no_anion": 0, "quench_ps": 14.4, "structure_from_learned_potential": {"lattice_angstrom": [[11.424, 0.0, 0.0], [-5.712, 9.894, 0.0], [0.0, 0.0, 23.67]], "sites_fractional": [["W", 0.1558, 0.6433, 0.0658], ["Se", 0.8219, 0.3089, 0.9954], ["Se", 0.8233, 0.3098, 0.1342], ["W", 0.322, 0.977, 0.0656], ["Se", 0.9905, 0.6435, 0.9946], ["Se", 0.9881, 0.6433, 0.1352], ["W", 0.1566, 0.1435, 0.0638], ["Se", 0.8224, 0.8089, 0.9937], ["Se", 0.823, 0.8111, 0.1342], ["W", 0.3222, 0.4759, 0.0651], ["Se", 0.9896, 0.1433, 0.9932], ["Se", 0.9883, 0.1427, 0.1318], ["W", 0.4889, 0.8093, 0.0658], ["Se", 0.1588, 0.4794, 0.995], ["Se", 0.155, 0.4754, 0.1352], ["W", 0.4894, 0.3102, 0.0651], ["Se", 0.1564, 0.9761, 0.9943], ["Se", 0.1543, 0.9772, 0.1351], ["W", 0.6566, 0.6437, 0.0649], ["Se", 0.3239, 0.311, 0.9943], ["Se", 0.3218, 0.3089, 0.1349], ["W", 0.8215, 0.9753, 0.0633], ["Se", 0.489, 0.6435, 0.995], ["Se", 0.4888, 0.641, 0.1351], ["W", 0.6538, 0.1412, 0.0648], ["Se", 0.3227, 0.81, 0.996], ["Se", 0.3224, 0.8101, 0.1361], ["W", 0.8229, 0.478, 0.0646], ["Se", 0.4879, 0.1425, 0.9949], ["Se", 0.4895, 0.144, 0.1355], ["W", 0.9892, 0.81, 0.0645], ["Se", 0.6556, 0.4778, 0.9949], ["Se", 0.657, 0.4772, 0.1351], ["W", 0.9914, 0.3111, 0.0638], ["Se", 0.6526, 0.9737, 0.9947], ["Se", 0.6573, 0.9765, 0.1351], ["O", 0.0227, 0.6056, 0.6211], ["Zr", 0.8436, 0.2853, 0.7045], ["Zr", 0.8628, 0.0495, 0.4335], ["O", 0.1616, 0.8385, 0.7784], ["O", 0.8932, 0.1624, 0.6521], ["O", 0.2242, 0.3327, 0.4989], ["O", 0.7988, 0.4408, 0.7088], ["O", 0.5219, 0.9604, 0.5941], ["O", 0.3612, 0.6239, 0.6384], ["O", 0.7778, 0.0964, 0.8711], ["Zr", 0.0683, 0.3838, 0.5022], ["O", 0.0332, 0.4183, 0.8765], ["Zr", 0.761, 0.817, 0.5548], ["O", 0.3339, 0.6033, 0.263], ["O", 0.692, 0.8556, 0.4007], ["Zr", 0.3461, 0.9957, 0.6572], ["Zr", 0.6179, 0.3113, 0.5814], ["O", 0.6796, 0.6663, 0.3361], ["O", 0.2942, 0.6284, 0.7509], ["Zr", 0.2361, 0.4787, 0.697], ["Zr", 0.516, 0.8109, 0.6487], ["Zr", 0.8446, 0.2909, 0.8708], ["O", 0.1965, 0.9173, 0.373], ["O", 0.1826, 0.4885, 0.4245], ["Zr", 0.766, 0.874, 0.306], ["O", 0.7598, 0.9715, 0.5107], ["O", 0.9903, 0.5143, 0.5013], ["Zr", 0.5041, 0.5887, 0.2796], ["O", 0.0302, 0.0482, 0.6798], ["Zr", 0.0666, 0.1226, 0.2986], ["Zr", 0.8325, 0.9869, 0.6985], ["Zr", 0.3021, 0.7845, 0.789], ["O", 0.8387, 0.4099, 0.4018], ["O", 0.9672, 0.2618, 0.4381], ["O", 0.7034, 0.3855, 0.5015], ["O", 0.6316, 0.94, 0.3082], ["Zr", 0.615, 0.6511, 0.421], ["O", 0.2545, 0.1497, 0.3098], ["O", 0.9689, 0.8902, 0.3031], ["Zr", 0.1285, 0.6755, 0.5515], ["O", 0.4398, 0.5153, 0.3666], ["O", 0.1093, 0.2648, 0.2375], ["Zr", 0.3114, 0.2097, 0.5182], ["Zr", 0.2808, 0.3738, 0.4072], ["O", 0.7383, 0.2519, 0.6231], ["Zr", 0.066, 0.1822, 0.6119], ["O", 0.7091, 0.3643, 0.8785], ["Zr", 0.7466, 0.0987, 0.5748], ["Zr", 0.0885, 0.8792, 0.4431], ["O", 0.9308, 0.3255, 0.2931], ["O", 0.2064, 0.0024, 0.5056], ["O", 0.6421, 0.75, 0.2431], ["O", 0.5243, 0.2683, 0.785], ["O", 0.6382, 0.8069, 0.7167], ["O", 0.2152, 0.1299, 0.5956], ["O", 0.6536, 0.7795, 0.8334], ["O", 0.3902, 0.7448, 0.372], ["Zr", 0.7063, 0.4243, 0.7872], ["Zr", 0.2792, 0.7234, 0.299], ["O", 0.7575, 0.0843, 0.744], ["O", 0.3065, 0.3609, 0.7216], ["Zr", 0.0783, 0.9193, 0.5815], ["Zr", 0.6618, 0.2444, 0.4357], ["O", 0.7846, 0.6125, 0.8305], ["Zr", 0.3637, 0.1104, 0.3608], ["O", 0.8881, 0.7256, 0.7231], ["Zr", 0.8645, 0.6078, 0.6544], ["O", 0.2677, 0.8782, 0.5809], ["O", 0.9534, 0.6988, 0.4045], ["Zr", 0.7183, 0.7107, 0.7707], ["Zr", 0.4263, 0.9724, 0.5141], ["Zr", 0.6678, 0.9543, 0.8148], ["O", 0.8136, 0.3161, 0.791], ["O", 0.6514, 0.1417, 0.5143], ["O", 0.4496, 0.3857, 0.5601], ["O", 0.6117, 0.5138, 0.7429], ["O", 0.5626, 0.7006, 0.5789], ["O", 0.8558, 0.5724, 0.2934], ["O", 0.8904, 0.0192, 0.2421], ["O", 0.4969, 0.862, 0.4711], ["O", 0.9914, 0.98, 0.4416], ["O", 0.2824, 0.0804, 0.7224], ["O", 0.1103, 0.6036, 0.3419], ["Zr", 0.0174, 0.746, 0.3158], ["Zr", 0.3303, 0.6826, 0.4517], ["O", 0.2283, 0.6776, 0.8612], ["O", 0.5462, 0.4419, 0.27], ["O", 0.5707, 0.2617, 0.3576], ["O", 0.164, 0.7828, 0.2608], ["O", 0.0379, 0.3905, 0.7084], ["O", 0.3326, 0.2258, 0.4271], ["Zr", 0.0681, 0.9151, 0.7355], ["O", 0.8762, 0.7747, 0.6087], ["O", 0.2396, 0.5795, 0.5328], ["O", 0.422, 0.9703, 0.3166], ["O", 0.4057, 0.8839, 0.6979], ["O", 0.9669, 0.0047, 0.5639], ["O", 0.1293, 0.8787, 0.6601], ["Zr", 0.6803, 0.4673, 0.3292], ["O", 0.2074, 0.3806, 0.6117], ["O", 0.4838, 0.2067, 0.6529], ["O", 0.451, 0.159, 0.5384], ["Zr", 0.0045, 0.4026, 0.3666], ["O", 0.7468, 0.692, 0.4891], ["O", 0.1375, 0.3008, 0.3505], ["O", 0.8883, 0.9204, 0.7696], ["O", 0.4421, 0.5832, 0.473], ["Zr", 0.3865, 0.5207, 0.5628], ["O", 0.7202, 0.1163, 0.4074], ["O", 0.7024, 0.4965, 0.6095], ["O", 0.4647, 0.0585, 0.4292], ["O", 0.005, 0.75, 0.5188], ["O", 0.9043, 0.0617, 0.3501], ["O", 0.2433, 0.7915, 0.4769], ["O", 0.485, 0.9196, 0.8179], ["O", 0.9519, 0.2324, 0.5527], ["O", 0.6724, 0.5086, 0.414], ["Zr", 0.844, 0.5676, 0.4678], ["Zr", 0.5552, 0.9432, 0.3822], ["Zr", 0.4235, 0.2792, 0.7199], ["O", 0.7228, 0.9272, 0.6223], ["H", 0.9818, 0.3082, 0.2645], ["H", 0.1826, 0.3536, 0.247], ["H", 0.4909, 0.0066, 0.2875], ["H", 0.8542, 0.0769, 0.2325], ["H", 0.1111, 0.5104, 0.8703], ["H", 0.6216, 0.314, 0.8961], ["H", 0.7786, 0.6169, 0.8709], ["H", 0.2457, 0.7207, 0.8976]]}, "structure_after_r2scan": {"lattice_angstrom": [[11.424, 0.0, 0.0], [-5.712, 9.894, 0.0], [0.0, 0.0, 23.67]], "sites_fractional": [["W", 0.1698, 0.6191, 0.0639], ["Se", 0.8354, 0.2845, 0.9941], ["Se", 0.8378, 0.2843, 0.1334], ["W", 0.3364, 0.9519, 0.0642], ["Se", 0.0032, 0.6189, 0.993], ["Se", 0.0028, 0.6186, 0.1349], ["W", 0.1701, 0.1182, 0.0624], ["Se", 0.8353, 0.7839, 0.9932], ["Se", 0.8377, 0.7876, 0.1351], ["W", 0.3359, 0.4508, 0.0639], ["Se", 0.0031, 0.1177, 0.9914], ["Se", 0.0043, 0.1187, 0.1317], ["W", 0.5023, 0.7844, 0.065], ["Se", 0.173, 0.4543, 0.9929], ["Se", 0.1687, 0.4517, 0.1338], ["W", 0.5022, 0.2842, 0.0647], ["Se", 0.1698, 0.9501, 0.9929], ["Se", 0.169, 0.9524, 0.1343], ["W", 0.6698, 0.6199, 0.0653], ["Se", 0.3378, 0.2857, 0.9929], ["Se", 0.3344, 0.2831, 0.1347], ["W", 0.836, 0.9517, 0.0629], ["Se", 0.5033, 0.6189, 0.9941], ["Se", 0.5002, 0.6153, 0.1351], ["W", 0.6678, 0.116, 0.0637], ["Se", 0.3374, 0.7857, 0.9937], ["Se", 0.3355, 0.7853, 0.1353], ["W", 0.8371, 0.4532, 0.064], ["Se", 0.5022, 0.1183, 0.9933], ["Se", 0.5032, 0.1178, 0.1351], ["W", 0.0026, 0.7848, 0.0638], ["Se", 0.6679, 0.4535, 0.9957], ["Se", 0.6705, 0.4517, 0.1353], ["W", 0.0057, 0.2857, 0.0624], ["Se", 0.6667, 0.9487, 0.9933], ["Se", 0.6704, 0.9517, 0.1347], ["O", 0.02, 0.6154, 0.6221], ["Zr", 0.8401, 0.2889, 0.7038], ["Zr", 0.8586, 0.0572, 0.4342], ["O", 0.1544, 0.8471, 0.7795], ["O", 0.8818, 0.1623, 0.6507], ["O", 0.2209, 0.3417, 0.4992], ["O", 0.8078, 0.4531, 0.7114], ["O", 0.5147, 0.9664, 0.5942], ["O", 0.3563, 0.6283, 0.6384], ["O", 0.7667, 0.0907, 0.8694], ["Zr", 0.0635, 0.3909, 0.5028], ["O", 0.0492, 0.3865, 0.8709], ["Zr", 0.7553, 0.8221, 0.5553], ["O", 0.3291, 0.6095, 0.263], ["O", 0.6864, 0.863, 0.401], ["Zr", 0.342, 0.0038, 0.6578], ["Zr", 0.6141, 0.3185, 0.5814], ["O", 0.675, 0.6727, 0.3359], ["O", 0.2881, 0.6338, 0.7499], ["Zr", 0.2345, 0.4821, 0.6973], ["Zr", 0.5082, 0.8158, 0.6495], ["Zr", 0.8546, 0.2869, 0.8689], ["O", 0.1924, 0.9264, 0.3735], ["O", 0.1769, 0.4965, 0.425], ["Zr", 0.7616, 0.8817, 0.3061], ["O", 0.7541, 0.9775, 0.5114], ["O", 0.9846, 0.5206, 0.5028], ["Zr", 0.4994, 0.595, 0.2779], ["O", 0.0265, 0.0599, 0.6816], ["Zr", 0.0614, 0.1334, 0.2991], ["Zr", 0.8253, 0.9903, 0.6982], ["Zr", 0.2882, 0.7834, 0.7901], ["O", 0.8361, 0.4178, 0.4036], ["O", 0.9636, 0.2687, 0.4387], ["O", 0.6965, 0.3942, 0.5016], ["O", 0.6288, 0.9506, 0.3088], ["Zr", 0.611, 0.6577, 0.4205], ["O", 0.2486, 0.1584, 0.3114], ["O", 0.9632, 0.8987, 0.3043], ["Zr", 0.124, 0.6826, 0.552], ["O", 0.4349, 0.5236, 0.3653], ["O", 0.1025, 0.2737, 0.2376], ["Zr", 0.3067, 0.217, 0.518], ["Zr", 0.2774, 0.3835, 0.4072], ["O", 0.7345, 0.2601, 0.6232], ["Zr", 0.0597, 0.1886, 0.6125], ["O", 0.7472, 0.3887, 0.8782], ["Zr", 0.739, 0.1027, 0.5749], ["Zr", 0.0843, 0.8864, 0.4436], ["O", 0.9248, 0.3345, 0.294], ["O", 0.2044, 0.0094, 0.5059], ["O", 0.6374, 0.7596, 0.2437], ["O", 0.5345, 0.2753, 0.7856], ["O", 0.6307, 0.811, 0.7178], ["O", 0.2084, 0.1366, 0.5953], ["O", 0.6454, 0.7805, 0.833], ["O", 0.3842, 0.7546, 0.3722], ["Zr", 0.7146, 0.4316, 0.7902], ["Zr", 0.2751, 0.7304, 0.2984], ["O", 0.747, 0.0855, 0.7425], ["O", 0.3146, 0.3738, 0.7224], ["Zr", 0.0741, 0.9263, 0.5823], ["Zr", 0.6571, 0.2527, 0.4361], ["O", 0.7823, 0.6227, 0.8313], ["Zr", 0.36, 0.1194, 0.3609], ["O", 0.8858, 0.7378, 0.7226], ["Zr", 0.8611, 0.6152, 0.6559], ["O", 0.2604, 0.8846, 0.5819], ["O", 0.9499, 0.7069, 0.4049], ["Zr", 0.7139, 0.7147, 0.7711], ["Zr", 0.4186, 0.9798, 0.5143], ["Zr", 0.6544, 0.9515, 0.813], ["O", 0.8161, 0.3171, 0.7905], ["O", 0.6464, 0.1509, 0.5151], ["O", 0.446, 0.3926, 0.5594], ["O", 0.6159, 0.518, 0.7437], ["O", 0.5569, 0.7053, 0.5787], ["O", 0.8541, 0.5821, 0.2936], ["O", 0.8847, 0.0279, 0.2433], ["O", 0.4913, 0.8702, 0.4717], ["O", 0.9878, 0.9881, 0.4434], ["O", 0.2819, 0.0906, 0.7237], ["O", 0.1073, 0.6123, 0.3423], ["Zr", 0.0141, 0.7561, 0.3158], ["Zr", 0.3264, 0.6912, 0.4518], ["O", 0.1936, 0.6652, 0.8576], ["O", 0.5441, 0.4499, 0.269], ["O", 0.5671, 0.2711, 0.3584], ["O", 0.1611, 0.793, 0.2615], ["O", 0.0356, 0.3861, 0.7067], ["O", 0.3289, 0.2358, 0.4275], ["Zr", 0.0643, 0.9277, 0.7372], ["O", 0.8723, 0.7813, 0.6089], ["O", 0.2353, 0.5873, 0.533], ["O", 0.4191, 0.9807, 0.3169], ["O", 0.3993, 0.8901, 0.6978], ["O", 0.9599, 0.0104, 0.5658], ["O", 0.1255, 0.8908, 0.6612], ["Zr", 0.6773, 0.4762, 0.3282], ["O", 0.205, 0.3861, 0.6117], ["O", 0.4816, 0.2147, 0.6539], ["O", 0.4447, 0.1653, 0.5401], ["Zr", 0.0005, 0.4119, 0.3669], ["O", 0.7431, 0.7, 0.4887], ["O", 0.1324, 0.3108, 0.351], ["O", 0.8817, 0.9276, 0.7703], ["O", 0.4361, 0.5889, 0.4717], ["Zr", 0.3815, 0.5264, 0.5625], ["O", 0.715, 0.1237, 0.4087], ["O", 0.6985, 0.5018, 0.6116], ["O", 0.4595, 0.0674, 0.4299], ["O", 0.0005, 0.7573, 0.5194], ["O", 0.9002, 0.0697, 0.3514], ["O", 0.2372, 0.7978, 0.4774], ["O", 0.4706, 0.9139, 0.8193], ["O", 0.9472, 0.2394, 0.5531], ["O", 0.6687, 0.5164, 0.4136], ["Zr", 0.8403, 0.5755, 0.4682], ["Zr", 0.5511, 0.9513, 0.382], ["Zr", 0.4286, 0.2882, 0.7223], ["O", 0.713, 0.9297, 0.6225], ["H", 0.971, 0.3172, 0.2632], ["H", 0.1742, 0.3642, 0.2463], ["H", 0.4867, 0.0174, 0.2873], ["H", 0.8486, 0.0846, 0.2316], ["H", 0.114, 0.4835, 0.8655], ["H", 0.7114, 0.4102, 0.9114], ["H", 0.7923, 0.6407, 0.8712], ["H", 0.1536, 0.6913, 0.8873]]}, "definitions": "The barrier for holes is the channel's valence edge less the insulator's, and that for electrons is the insulator's conduction edge less the channel's. By our own rule, the glass's valence edge passes over one filled level for every 20 anions, which in oxides usually puts it 0.2 to 0.7 eV under the highest, and with nitrogen can put it further. Its conduction edge passes over up to as many empty levels that are spread over fewer than ten atoms.", "run_times": ["r²SCAN and HSE06 on the channel in our DFT code, 2 runs (3 to 12 atoms): 24 to 45 s each on 16 vCPUs (AMD EPYC, Intel Xeon).", "melt, quench and vibrations of the glass with PET-MAD, 6 runs (99 atoms): 888 to 1,535 s each on 4 vCPUs (AMD EPYC, Intel Xeon).", "r²SCAN relaxation of the glass in our DFT code, 6 runs (99 atoms): 70 to 394 s each on 16 vCPUs (AMD EPYC, Intel Xeon).", "levels of the glass in our DFT code, once with HSE06 and twice with dielectric-dependent PBE0, 6 runs (99 atoms): 195 to 486 s each on 16 vCPUs (AMD EPYC, Intel Xeon).", "melt and quench of the film with PET-MAD, 16 runs (129 atoms): 1,413 to 2,103 s each on 4 vCPUs (AMD EPYC).", "relaxation of the sheet on the film with PET-MAD and D3, 16 runs (165 atoms): 220 to 717 s each on 4 vCPUs (AMD EPYC, Intel Xeon).", "r²SCAN+rVV10 relaxation of the stack in our DFT code, 16 runs (165 atoms): 67 to 213 s each on 16 vCPUs (AMD EPYC, Intel Xeon)."]}